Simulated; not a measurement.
{"formula": "Sr2Nb2O7", "space_group": "Cmc2_1", "property": "Seebeck coefficient against doping and temperature", "of": {"carriers": "holes"}, "method": {"name": "Boltzmann equation at a constant relaxation time, on HSE06's bands with spin–orbit coupling, as our own script fitted them to its levels and r²SCAN's", "program": "The DFT code and BoltzTraP2 26.3.1", "known_error": "In our only tests with gaps over 1 eV in r²SCAN, on three oxides and TiCoSb, whose gaps reach 2.2 eV, it fell short of all 14 measured coefficients, typically by a third. Our checks add no k-points between the lines that a note describes, so a value can occasionally be off by several times what they show, above all where many bands cross near an edge, as in a supercell."}, "notes": ["Each mass is that of one parabolic band with as many holes and the same conductivity or Seebeck coefficient.", "While one sign of carrier conducts, the coefficient depends on how the relaxation time changes with energy, and not on its length. The second set of values has scattering in proportion to the density of states, which in doped crystals missed measurements by more, nearly always falling short, and sometimes had the wrong sign.", "Doping only moves the Fermi level in the static crystal's bands, which is crude at 10²¹ per cm³. Phonon drag and polarons are left out, and whether the crystal can be so doped or so heated isn't calculated.", "The remaining notes are on the crystal's structure and ground state.", "In a wide-gap oxide of Ti, V, Nb, Ta, Mo or W, the gap in r²SCAN is typically 0 to 15% below the measured edge of absorption, by our tests."], "caution": "Some of these results are doubtful; see the notes after them.", "structure": {"cell": {"a": 3.961, "b": 26.88, "c": 5.736}, "sites": [["Sr", "4a", 0, 0.0515, 0], ["Sr", "4a", 0, 0.2078, 0.4339], ["Nb", "4a", 0, 0.3383, 0.4677], ["Nb", "4a", 0, 0.4419, 0.9989], ["O", "4a", 0, 0.0486, 0.5265], ["O", "4a", 0, 0.1508, 0.0029], ["O", "4a", 0, 0.2855, 0.6798], ["O", "4a", 0, 0.3001, 0.2056], ["O", "4a", 0, 0.3895, 0.7947], ["O", "4a", 0, 0.4073, 0.3027], ["O", "4a", 0, 0.4924, 0.752]], "relaxed_in": "r²SCAN", "starting_structure": "a measured one from the Crystallography Open Database"}, "values": {"net_doping_per_cm3": [1e+18, 1e+19, 1e+20, 1e+21], "seebeck_coefficient_microvolt_per_K": {"300 K": [692, 493, 296, 107], "600 K": [762, 564, 366, 174], "900 K": [810, 612, 414, 220]}, "seebeck_coefficient_with_scattering_by_density_of_states_microvolt_per_K": {"300 K": [665, 467, 271, 85], "600 K": [731, 532, 334, 140], "900 K": [774, 575, 377, 183]}, "seebeck_coefficient_by_axis_microvolt_per_K": {"a": {"300 K": [694, 495, 298, 110], "600 K": [760, 561, 363, 169], "900 K": [803, 604, 406, 211]}, "b": {"300 K": [null, null, null, null], "600 K": [null, null, null, null], "900 K": [908, 710, 512, null]}, "c": {"300 K": [679, 481, 283, 84], "600 K": [771, 573, 376, 196], "900 K": [839, 640, 443, 255]}}, "conductivity_over_relaxation_time_1e18_per_ohm_m_s": {"300 K": [0.0096, 0.096, 0.95, 8.3], "600 K": [0.0077, 0.077, 0.76, 6.9], "900 K": [0.0065, 0.065, 0.64, 6.0]}, "conductivity_over_relaxation_time_by_axis_1e18_per_ohm_m_s": {"a": {"300 K": [0.025, 0.25, 2.4, 22], "600 K": [0.02, 0.2, 2.0, 18], "900 K": [0.016, 0.16, 1.6, 15]}, "b": {"300 K": [null, null, null, null], "600 K": [null, null, null, null], "900 K": [0.00041, 0.0041, 0.041, null]}, "c": {"300 K": [0.0039, 0.039, 0.38, 3.0], "600 K": [0.003, 0.03, 0.29, 2.7], "900 K": [0.0028, 0.028, 0.27, 2.7]}}, "fermi_level_below_the_valence_band_top_eV": {"300 K": [-0.15, -0.09, -0.03, 0.06], "600 K": [-0.35, -0.23, -0.11, 0.03], "900 K": [-0.57, -0.4, -0.22, -0.02]}, "conductivity_mass_in_electron_masses": {"300 K": [2.9, 2.9, 3.0, 3.4], "600 K": [3.7, 3.7, 3.7, 4.1], "900 K": [4.4, 4.4, 4.4, 4.7]}, "seebeck_mass_in_electron_masses": {"300 K": [4.6, 4.6, 4.6, 3.9], "600 K": [4.0, 4.0, 4.0, 3.8], "900 K": [3.9, 3.9, 3.9, 3.8]}, "highest_power_factor_over_relaxation_time_1e10_W_per_m_K2_s": {"300 K": 12, "600 K": 21, "900 K": 29}, "doping_at_that_power_factor_per_cm3": {"300 K": 4e+20, "600 K": 1e+21, "900 K": 1e+21}, "seebeck_coefficient_at_that_power_factor_microvolt_per_K": {"300 K": 173, "600 K": 174, "900 K": 220}, "gap_of_these_bands_eV": 4.19}, "ground_state": {"method": "r²SCAN", "program": "dft", "energy_above_hull_meV_per_atom": 0, "magnetic_order": "none"}, "notes_on_the_results": {"notes": ["The bands are r²SCAN's, corrected by a fit to HSE06's own levels at 36 k-points. Near the edges the fit misses a point that is left out of it by about 6 meV, on average.", "The bands have a gap of 4.19 eV, against a gap of 3.21 eV in r²SCAN with spin–orbit coupling.", "The sums count the calculated bands' states within 1.2 eV of the band edges, with BoltzTraP2's limit on the Fermi function's argument (fd._FD_XMAX) set to 60. For the second set, our script finds the mean squared velocity at each energy in bins of 0.005 meV, on up to eight randomly shifted k-meshes.", "BoltzTraP2 interpolated the bands from 481 k-points that symmetry leaves distinct, and misses further points near the edges by about 1 meV. The crystal's lattice planes lie up to 13.4 Å apart, so each k-point near a band edge was put on a line of 16 across the zone, at right angles to those planes. As a check, the sums were repeated with lines of half as many, and with a Fourier series that is smoother from one line to the next, each time with other random shifts. That changes the given tables of Seebeck coefficients and conductivities by 5% or less, with a coefficient's size taken as at least 86 μV/K and at most 500. Any that it changes by over 5%, or doesn't give, is null, as is an axis's coefficient wherever its conductivity is. So is any mass or power factor that rests on one, or itself changes by over 10%, or whose best doping isn't settled. The values along an axis are null wherever it conducts under 2% as well as the best, since the fit's errors of a few meV can exceed the bands' own dispersion along it.", "The values without an axis are for grains of all orientations side by side. It can conduct under 5% as well along b as it does at best, so the coefficient there is of little use.", "The highest power factor is sought among the dopings of 10¹⁷ to 10²¹ per cm³ that give the coefficient the carriers' own sign, and leave the Fermi level within 0.5 eV of the gap. At 600 and 900 K it is still rising at one of those limits."]}, "run_times": {"this_property": ["r²SCAN+SOC single point with band energies, 10 runs (22 atoms, 40 k-points): from 59 s (bands at 6 k-points) to 15 min (bands at 76 k-points) on 16 vCPUs, summing to 45 min.", "Gaussian-process model of a hybrid's correction to the bands, 3 runs: 1 to 2 s each on 4 vCPUs (Intel Xeon), summing to 4 s.", "HSE06+SOC single point with band energies, 3 runs (22 atoms, 15 k-points, light settings): from 7.7 min (bands at 9 k-points) to 15 min (bands at 12 k-points) on 32 vCPUs (AMD EPYC), summing to 33 min.", "BoltzTraP2, band interpolation and Boltzmann transport, 3 runs (22 atoms, 38 bands): from 61 s (269 irreducible k-points) to 71 s (481 irreducible k-points) on 4 vCPUs (Intel Xeon), summing to 3.3 min.", "Together these used 30 vCPU-hours."]}}